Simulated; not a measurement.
{"formula": "Sr5SeS4", "space_group": "C2/m", "property": "point defect", "of": {"defect": "N on S's site", "site": ["S", "4i", 0.2007, 0, 0.2981]}, "method": {"name": "r²SCAN+rVV10 supercell at one k-point, searched from several starting structures in PBEsol, corrected for its size, and set against HSE06's band edges", "program": "VASP 6.6.1, with our DFT code for the band edges and the permittivity, our DFT code for the search for higher spins, and pydefect 0.10.1 for the correction", "known_error": "Twenty-four acceptors' levels were 0.26 eV from measured ones on average, and mostly too deep; formation energies were 0.5 eV off for Schottky and Frenkel pairs, nearly all in halides, and a like calculation of neutral oxygen vacancies was 0.8 eV off."}, "notes": ["The remaining notes are on the crystal's structure and ground state.", "The gap in r²SCAN+rVV10 is typically 20 to 30% too narrow, by our tests."], "structure": {"cell": {"a": 14.216, "b": 4.285, "c": 10.502, "beta": 119.5}, "sites": [["Sr", "2a", 0, 0, 0], ["Sr", "4i", 0.2019, 0, 0.8045], ["Sr", "4i", 0.3969, 0, 0.6034], ["Se", "2c", 0, 0, 0.5], ["S", "4i", 0.2007, 0, 0.2981], ["S", "4i", 0.4008, 0, 0.0996]], "relaxed_in": "r²SCAN+rVV10", "starting_structure": "a calculated one from the Alexandria database"}, "values": {"host_band_gap_eV": 3.29, "stable_charges": null, "transition_levels": [{"charges": "+3/+2", "above_valence_band_eV": null, "below_conduction_band_eV": null}, {"charges": "+2/0", "above_valence_band_eV": null, "below_conduction_band_eV": null}, {"charges": "0/-1", "above_valence_band_eV": 1.65, "below_conduction_band_eV": 1.64}], "formation_energy_with_fermi_level_at_valence_band_top_eV": {"+3": null, "+2": null, "+1": null, "0": 1.43, "-1": 3.08}, "formation_energy_with_fermi_level_in_mid_gap_eV": 1.43, "growth_for_these_energies": {"favours_the_defect": "most", "chemical_potentials_from_elements_at_0_K_eV": {"N": -1.03, "S": -4.41}, "in_equilibrium_with": ["N₂ gas at 1000 K and 1 bar", "solid SrS from the Materials Project", "solid Sr₂N from the Materials Project"]}, "unpaired_electrons": {"+3": null, "+2": null, "0": 1, "-1": 0}, "capture_of_a_carrier": {"charge_before": -1, "captures": "hole", "zero_phonon_line_eV": 1.65, "relaxation_energy_eV": 0.73, "mean_phonon_energy_meV": 21, "huang_rhys_factor": 34.9, "classical_barrier_to_nonradiative_capture_eV": 0.29, "emission_peak_if_radiative_eV": 0.92, "emission_width_at_300_K_eV": 0.47}}, "ground_state": {"method": "r²SCAN+rVV10", "program": "our DFT code", "energy_above_hull_meV_per_atom": 5, "magnetic_order": "none"}, "notes_on_the_results": {"notes": ["Charges from +3 to −1 were calculated, in a supercell of 50 atoms whose images lie 10.5 Å apart. There, at one mean-value k-point, away from Γ, VASP relaxed 20 defect structures with PBEsol, and then, with r²SCAN+rVV10, the best at each charge that the defect held. A relaxation stops, often at its first step in the second functional, once it is predicted to gain under 4 meV more in the first or 8 meV in the second, and that gain is counted. One that runs out of steps may have up to 50 meV left. The size correction (after Kumagai and Oba) uses a static permittivity of 10.3. Of two sites it is on the one that is lowest at a charge of −1, by 0.01 eV in PBEsol. Its other charges were started only there, and on another site its levels may differ.", "Aligned by the mean electrostatic potential, HSE06's valence-band top lies 0.37 eV below r²SCAN+rVV10's, and its conduction-band bottom 0.21 eV above r²SCAN+rVV10's, whose gap is 2.71 eV with the supercell's settings. Unless it is said below, a deep level stays put while those edges move, so its depth changes by that edge's shift.", "A charge between +2 and 0 may be stable too.", "At a charge of −1, it has 6 Sr at 2.71 to 2.77 Å, where S had 6 Sr at 3.00 to 3.04 Å. At a charge of 0, with one unpaired electron and 93% of the atoms' spin on one N, it has 6 Sr at 2.84 to 2.94 Å, where S had 6 Sr at 3.00 to 3.04 Å. At a charge of +2, with one unpaired electron and 76% of the atoms' spin on one N, it has 1 S at 1.67 Å and 2 Sr at 2.44 Å, where S had 6 Sr at 3.00 to 3.04 Å (of which 4 Sr are now 3.90 to 5.31 Å away), and lies 2.4 Å off the site. At a charge of +3, with two unpaired electrons and 88% of the atoms' spin on one N and one S, it has 1 S at 1.58 Å and 2 Sr at 2.57 Å, where S had 6 Sr at 3.00 to 3.04 Å (of which 4 Sr are now 4.28 to 5.83 Å away), and lies 3.0 Å off the site.", "These energies put the crystal 5 meV per atom above its competing phases of other formulas, which is within the functional's error, so it is taken as level with them, which narrows the chemical potentials' range or fixes them.", "Where a closed shell's last filled and first empty orbitals lay close in energy and were at least partly localised, our DFT code relaxed it in r²SCAN+rVV10 both without spin and as a triplet. For the charge of +3, where they lay 0.13 eV apart, the triplet was then relaxed in VASP too, and there it lies 0.64 eV lower than the closed shell, and so takes its place. No state with opposed spins and no net moment was sought.", "At a charge of −1 the defect can capture a hole from the valence-band top, which frees 1.65 eV. The atoms then move, by 3.6 amu^½ Å in mass-weighted distance, and give 0.73 eV to phonons, so the emission peaks at 0.92 eV. Of that relaxation, 0.24 eV is the correction for the cell's size, mostly for the ions' polarisation beyond it. The motion and its forces are only those within the cell. By the forces that set off that motion, the phonons' mean energy is 21 meV, and so the Huang–Rhys factor is 35. That makes the band 0.29 eV wide at half its height in the cold, and 0.47 eV at 300 K. The two states' parabolas cross 0.29 eV up, which is the classical barrier to capture without light. Any error in HSE06's gap passes into these energies. Stiff modes rule the phonons' mean energy, so the Huang–Rhys factor is a lower bound. In our tests in GaN, this method's emission peaks were 0.15 to 0.9 eV too low.", "N₂ is taken as no richer than at 1000 K and 1 bar, and all else is at 0 K. With the Fermi level less than 0.21 eV below the conduction-band bottom its energy is below zero, so it would form until it had pushed the Fermi level back.", "Each charge's spin was chosen at a k-point that splits degenerate levels, and in PBEsol unless another came close there or a triplet was run as above, so a higher one may be the true one. At a charge of +2 and +3 it has moved so far that it is really an interstitial beside a vacancy. Only the nearest neighbours are listed, so longer bonds may be left out. HSE06 often makes so wide a gap too narrow, by a few tenths of an eV or, in the widest, by over 2 eV, so levels may lie further from one edge or both than is given, and one just inside the true gap may be missed. The edges' error also passes into the formation energies of charged states, and of those with a shallow or localised carrier.", "With two or more holes, this defect may have a lower structure than the search found, since the atoms around it can then bond or move in more ways than were tried. So the values that this is likeliest to change aren't given, and the others are for the structures that were found."]}, "run_times": {"this_property": ["Our DFT code, r²SCAN single point, 2 runs (10 atoms): 6 s (36 k-points) and 16 s (144 k-points) on 4 vCPUs (AMD EPYC).", "Our DFT code, r²SCAN single point with band energies (10 atoms, 36 k-points, bands at 86 k-points): 8 s on 16 vCPUs (AMD EPYC).", "Our DFT code, r²SCAN single point with band energies (10 atoms, 36 k-points, bands at 33 k-points): 13 s on 4 vCPUs (AMD EPYC).", "Our DFT code, HSE06 single point with band energies (10 atoms, 36 k-points, bands at 1 k-point): 43 s on 16 vCPUs (Intel Xeon).", "Our DFT code, r²SCAN single point with band energies (10 atoms, 81 k-points, bands at 4 k-points): 12 s on 4 vCPUs (Intel Xeon).", "Our DFT code, r²SCAN DFPT Γ-point phonons, permittivity and Born charges with their ground state (10 atoms, 36 k-points, further k-points of its own for the field's response): 22 s on 16 vCPUs (Intel Xeon).", "pydefect, finite-size charge corrections, 25 runs: 1 to 4 s each on 4 vCPUs (AMD EPYC), summing to 61 s.", "Our DFT code, r²SCAN+rVV10 relaxation of a supercell's atoms, to compare its spins, 2 runs (50 atoms, 1 k-point): 2.2 min (3 steps) and 3.7 min (spin-polarised, 4 steps) on 4 vCPUs (Intel Xeon).", "Its runs, timed or not, include those on the perfect crystal, and any on an element, but not those behind its hull of competing phases."]}}